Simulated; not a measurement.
{"formula": "Y2Rh3PtSi4", "space_group": "P-4m2", "property": "plasma frequency and Fermi velocity", "method": {"name": "r²SCAN", "program": "The DFT code and BoltzTraP2 26.3.1", "known_error": "In our tests on 28 metals, its plasma frequencies missed the measured ones by 13% in the median and were mostly too high, most of all in the magnets Fe and FeSn, at 1.7 and 2.6 times the measured."}, "notes": ["BoltzTraP2 interpolated the bands from 315 irreducible k-points. The sums over the Fermi surface are at 300 K, without spin–orbit coupling. The plasma frequency is Drude's, unscreened. All electrons are taken to have one mean free path λ, which isn't calculated. Correlations that make electrons heavier are left out."], "structure": {"cell": {"a": 4.075, "c": 9.943}, "sites": [["Y", "2g", 0, 0.5, 0.2583], ["Rh", "1a", 0, 0, 0], ["Rh", "2g", 0, 0.5, 0.6266], ["Pt", "1b", 0.5, 0.5, 0], ["Si", "1c", 0.5, 0.5, 0.5], ["Si", "1d", 0, 0, 0.5], ["Si", "2g", 0, 0.5, 0.8625]], "relaxed_in": "r²SCAN", "starting_structure": "a calculated one from the Alexandria database"}, "values": {"plasma_frequency_eV": 4.16, "rms_fermi_velocity_1e5_m_per_s": 5.52, "resistivity_times_mean_free_path_1e-16_ohm_m2": 16.3, "lowest_plasma_frequency_eV": 2.65, "highest_plasma_frequency_eV": 4.73, "resistivity_times_mean_free_path_along_best_axis_1e-16_ohm_m2": 12.4, "resistivity_times_mean_free_path_along_worst_axis_1e-16_ohm_m2": 42.4}, "ground_state": {"method": "r²SCAN", "program": "dft", "energy_above_hull_meV_per_atom": 72, "magnetic_order": "none"}, "notes_on_the_results": {"notes": ["The plasma frequency is 4.73 eV in the ab plane and 2.65 along c, with a root mean square of 4.16. On their own k-mesh, these sums have 0.36 states per eV and atom at the Fermi level.", "The resistivity times λ is 12.4 × 10⁻¹⁶ Ω m² in the ab plane and 42.4 along c, with a harmonic mean of 16.3."]}, "run_times": {"this_property": ["r²SCAN single point with band energies (10 atoms, 256 k-points, bands at 56 k-points): 24 s on 4 vCPUs (AMD EPYC).", "r²SCAN single point with band energies, 4 runs (10 atoms, 256 k-points): from 12 s (bands at 135 k-points) to 22 s (bands at 320 k-points) on 16 vCPUs (AMD EPYC), summing to 74 s.", "BoltzTraP2, band interpolation and Boltzmann transport, 3 runs (10 atoms): from 3 s (7 bands, 56 irreducible k-points) to 5 s (8 bands, 315 irreducible k-points) on 4 vCPUs (AMD EPYC), summing to 12 s.", "Together these used 22 vCPU-minutes."]}}